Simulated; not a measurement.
{"formula": "Sr2Al6O11", "space_group": "Pnnm", "property": "barrier to an ion's migration", "of": {"ion": "Sr", "charge": 2, "mechanism": "vacancy", "path": "the easiest"}, "method": {"name": "r²SCAN in a supercell, on paths from nudged elastic bands in the learned potential PET-MAD", "program": "The DFT code, with UPET 0.3.1 and ASE 3.30 for the paths", "known_error": "For doubly charged ions in crystals without moments we have compared only four barriers with measurements, which plain r²SCAN missed by 0.1 to 0.3 eV, three of them too low."}, "notes": ["The barrier is the least energy, above the lowest form of one isolated vacancy, at which the hops that were found join into an endless path. The energy to make the vacancy, its binding to other defects, and zero-point motion are left out.", "The supercell has 152 atoms and repeats every 9.7 Å, with the crystal's lattice held. The vacancy is made by removing Sr²⁺, against a uniform background charge, so no polaron goes with it.", "The potential's own figures come from structures that the learned potential PET-MAD relaxed and DFT didn't. The potential was trained on r²SCAN, and has no notion of charge.", "Within one search, any second potential only recalculates the energies, with no atom moved, and its figures aren't given here.", "An element's sites are numbered in the order in which the structure lists them.", "The search follows a limited number of forms and hops, and can miss a lower path.", "Fixed settings of the search for hops, unless a run says otherwise: BFGS relaxes the defect's forms to 0.015 eV/Å or for 150 steps, whichever comes first. Each hop is first relaxed halfway along, in up to 5 of the roomiest ways past the atoms in between. Only hops that may bear on a barrier, and a few more, get a band, by one of those ways. Another way gets one only if its middle lies below that band's top, so a lower way can be missed. A band starts with 5 to 9 images between its ends, and has springs of 1 eV/Å² and the improved tangent. FIRE moves it to 0.3 eV/Å or for 25 steps, and then, with its top image climbing and looser limits for the others, to 0.04 eV/Å or for 80 steps. A band that passes a resting place is split there. A top image that hasn't settled is then moved on its own, by BFGS. A hop is given up if its ends relax to other places, if over 0.12 eV/Å is left on its top image, or if an atom jumps over 2.2 Å between images. In a larger cell BFGS relaxes each form and saddle to 0.01 eV/Å or for 110 steps, with a saddle kept from moving along its unstable mode, or along its band if none is found. It counts as lost there if its fastest atom's distance to one of its 4 nearest neighbours changes by over 0.3 Å. Any band still running 120 minutes into the search is stopped, and so is any relaxation at 180 minutes.", "Fixed settings of the denser bands in PET-MAD: up to 12 hops that still have no saddle, and may decide the easiest path or the barrier that was asked for, get such bands from two starts, and keep the lower. Those have 7 to 35 images between their ends, whatever number the run has set, and springs of 5 eV/Å². FIRE moves them whole for up to 250 steps, and only then do their top images climb, by BFGS. They are given up 220 minutes into the search, and in this potential the search's other two limits on time are 180 minutes longer than usual.", "Fixed settings of DFT's correction of a hop: it takes up to 10 quasi-Newton steps, which start from the potential's force constants and move no atom over 0.2 Å. They end once the next is predicted to change the energy by under 0.02 eV, or 0.06 after the last that is allowed, and that change is added. A saddle whose first forces reach 0.15 eV/Å (rms) is also tested by a step off it, if any step is left.", "The remaining notes are on the crystal's structure and ground state.", "The gap in r²SCAN is typically 20 to 30% too narrow, by our tests."], "caution": "Some of these results are doubtful; see the notes after them.", "structure": {"cell": {"a": 4.883, "b": 21.936, "c": 8.404}, "sites": [["Sr", "4g", 0.0392, 0.1545, 0], ["Sr", "4g", 0.3818, 0.6386, 0], ["Al", "2a", 0, 0, 0], ["Al", "2c", 0, 0.5, 0], ["Al", "4e", 0, 0, 0.3331], ["Al", "8h", 0.0085, 0.4256, 0.321], ["Al", "8h", 0.1191, 0.286, 0.2054], ["O", "4g", 0.062, 0.2966, 0], ["O", "4g", 0.3294, 0.4551, 0], ["O", "4g", 0.3267, 0.0558, 0], ["O", "8h", 0.0033, 0.6537, 0.3187], ["O", "8h", 0.0246, 0.7843, 0.2629], ["O", "8h", 0.1504, 0.9513, 0.163], ["O", "8h", 0.1773, 0.5482, 0.1583]], "relaxed_in": "r²SCAN", "starting_structure": "a measured one from the Crystallography Open Database"}, "values": {"barrier_eV": 2.12, "path_crosses_the_crystal": "along c", "hops_calculated_in_DFT": [{"between": "Sr1 and Sr2", "length_Å": 4.23, "saddle_above_the_lowest_form_eV": 2.12}], "neighbours_of_the_moving_ion": {"at_the_limiting_saddle": "5 O at 2.26 to 2.59 Å and 4 Al at 2.76 to 3.20 Å", "nearest_other_atom_there": "O at 2.81 Å", "nearest_O_there_had_they_not_moved": "1.91 to 2.79 Å", "nearest_O_when_it_is_on_its_lattice_site": "6 at 2.49 to 2.70 Å"}, "by_the_learned_potential_alone": {"barrier_without_size_correction_eV": null, "energies_along_the_limiting_hop_without_size_correction_eV": [0.0, 0.18, 0.7, 1.28, 1.87, 2.21, 1.71, 0.73, 0.39], "limiting_hop_bows_by_Å": 0.4}}, "ground_state": {"method": "r²SCAN", "program": "dft", "energy_above_hull_meV_per_atom": 0, "magnetic_order": "none"}, "notes_on_the_results": {"notes": ["As the potential relaxes it in this supercell, without DFT, the vacancy is lowest at Sr1. It is 0.39 eV higher at Sr2.", "The barrier isn't corrected for the strain between the defect and its periodic copies, which is often worth 0.1 eV. The potential's correction, from a cell of 304 atoms (9.8 Å), wasn't applied, since its energies shift there against each other by up to 0.36 eV, which is more than strain would explain, so the cell's size may matter more than usual. With the larger cell's energies, the potential's own barrier would go from 2.21 to 2.00 eV. No elastic band was run there, and its forms and saddles were only relaxed again, so one of them may have turned into another. By a sum over point charges, the charge's interaction with its copies makes the barrier too high by about 1.6 eV divided by the static permittivity, which wasn't calculated.", "On the potential's vacancy and saddle, r²SCAN found forces of 0.08 eV/Å (rms). Relaxing them in r²SCAN moved atoms by up to 0.05 Å. That took 1 step for the vacancy and 1 step for the saddle.", "Of 7 candidate hops, the potential has a finished band for 6. The search dropped 1 of the 7 beforehand, for lying over about 5 eV halfway or for sliding to another resting place. With no correction for the cell's size, it has the limiting hop's top at 2.21 eV. The lowest hops that this calculation left to the potential are one from Sr1 to Sr2, of 4.98 Å along ⟨210⟩, with its top at 2.57 eV; one from Sr1 to Sr1, of 4.88 Å along a, at 2.87 eV; one from Sr1 to Sr2, of 5.35 Å in the ab plane, at 3.02 eV.", "No barrier is given for all three directions, since the search in the learned potential found no path in all three directions among the hops of up to 6.3 Å that it screened. It dropped 1 of those, for lying over about 5 eV halfway or for sliding to another resting place. Longer hops weren't tried.", "The potential's own barrier has no value, since the vacancy's forms shift against each other by 0.15 eV between supercells of 152 and 304 atoms. Taken as they stand, its energies give 2.21 eV in this supercell."]}, "run_times": {"this_property": ["The learned potential PET-MAD, relaxations and nudged elastic bands for a vacancy's hops, then single points of the smaller cell in PET-OMat (151 atoms, at least 6 paths, minima and saddles relaxed again with 303 atoms): 48 min on 16 vCPUs (AMD EPYC).", "The learned potential PET-MAD, finite-difference Hessian to precondition DFT's steps, 2 runs (151 atoms): 3.5 to 3.6 min each on 4 vCPUs (AMD EPYC).", "r²SCAN single point, 4 runs (151 atoms, 1 k-point, charged cell): 17 to 20 s each on 16 vCPUs (AMD EPYC), summing to 74 s.", "Together these used 14 vCPU-hours."]}}